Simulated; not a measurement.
{"formula": "CsSc(SeO3)2", "space_group": "Pnma", "property": "the gap in a hybrid made for molecules, with unscreened exchange at long range", "method": {"name": "a long-range corrected hybrid, starting from the crystal as relaxed in r²SCAN", "program": "dft", "settings": {"hybrid": "LC-wPBE"}, "run_in": "LC-ωPBE", "as_run": ["The DFT code calculated the crystal as relaxed in r²SCAN, with no atom moved, in LC-ωPBE, which has no exact exchange at short range and 100% at long range, on PBE."], "in_general": "CAM-B3LYP (Yanai et al., 2004) and LC-ωPBE (Vydrov and Scuseria, 2006) lack a crystal's screening. Spin–orbit coupling and zero-point motion are left out. Allowing for those, in our tests CAM-B3LYP's gaps were 1 to 3 eV too wide in semiconductors and main-group oxides, and LC-ωPBE's 4 to 5, reaching 5 and 7 with partly filled d shells. CAM-B3LYP was within about 1 eV in alkali halides and alkaline-earth fluorides. The DFT code gives the levels and the moments. Our own scripts find the band edges, taking levels between the k-mesh's points from a like hybrid of shorter range."}, "notes": ["The DFT code calculated the crystal as relaxed in r²SCAN, with no atom moved, in LC-ωPBE, which has no exact exchange at short range and 100% at long range, on PBE."], "values": {"band_gap_by_LC-ωPBE_in_eV": 11.38}, "structure": {"cell": {"a": 17.629, "b": 5.629, "c": 7.015}, "sites": [["Cs", "4c", 0.1064, 0.25, 0.1299], ["Sc", "4c", 0.3705, 0.25, 0.1465], ["Se", "4c", 0.0314, 0.25, 0.6091], ["Se", "4c", 0.2505, 0.25, 0.5844], ["O", "4c", 0.315, 0.25, 0.405], ["O", "4c", 0.4348, 0.25, 0.8848], ["O", "8d", 0.0524, 0.0139, 0.7518], ["O", "8d", 0.1953, 0.0164, 0.5209]], "relaxed_in": "r²SCAN", "starting_structure": "a measured one from the Crystallography Open Database"}, "notes_on_the_results": {"notes": ["Band gap (LC-ωPBE): 11.38 eV, indirect, from a point near k = (0, 0.25, 0.27) to the zone-boundary point k = (0, 0.5, 0.5). The least direct gap is 11.42 eV, at the zone-boundary point k = (0, 0.5, 0.5). r²SCAN's own gap is 4.76 eV, and its least direct gap is 4.79 eV. Here k is in the reciprocal axes of the conventional cell."]}, "run_times": {"this_calculation": ["LC-ωPBE single point (40 atoms, 12 k-points): 4.8 min on 32 vCPUs (AMD EPYC).", "The DFT code, double-range-separated hybrid single point with band energies (40 atoms, 12 k-points, bands at 9 k-points): 4.9 min on 32 vCPUs (AMD EPYC).", "Together these used 5.2 vCPU-hours."]}}